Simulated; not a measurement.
{"formula": "SrNbO3", "space_group": "P4/mbm", "property": "band gap", "method": {"name": "HSE06, without phonons or spin–orbit coupling", "program": "dft", "known_error": "In our tests HSE06 closed several narrow gaps, of up to 0.3 eV, and an optical one of 0.75 eV. A zero can also be false where the real crystal has a lower symmetry."}, "notes": ["The calculation keeps the crystal's symmetry, so it could miss a gap that needs orbitals or charges to order, or atoms to pair.", "The remaining notes are on the crystal's structure and ground state.", "A measured crystal that otherwise matches it is reported with a distortion to a lower symmetry, which the calculated one lacks."], "values": {"band_gap_eV": 0.0}, "structure": {"cell": {"a": 5.678, "c": 4.06}, "sites": [["Sr", "2c", 0, 0.5, 0.5], ["Nb", "2a", 0, 0, 0], ["O", "2b", 0, 0, 0.5], ["O", "4g", 0.2189, 0.7189, 0]], "relaxed_in": "r²SCAN", "starting_structure": "a calculated one from the Alexandria database"}, "ground_state": {"method": "r²SCAN", "program": "dft", "energy_above_hull_meV_per_atom": 0, "band_gap_eV": 0.0, "magnetic_order": "none"}, "run_times": {"this_property": ["HSE06 single point with band energies (10 atoms, 175 k-points, bands at 7 k-points): 82 s on 16 vCPUs (AMD EPYC).", "HSE06 single point (10 atoms, 175 k-points): 28 s on 16 vCPUs (AMD EPYC).", "Together these used 29 vCPU-minutes."]}}